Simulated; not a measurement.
{"film": "Rh", "face": "Rh(111)", "precursor": "Rh(acac)(cod)", "co_reactants": ["Si2H6"], "abbreviations": {"Hacac": "acetylacetone (enol), C5H8O2", "acac": "acetylacetonate, C5H7O2", "cod": "1,5-cyclooctadiene, C8H12"}, "about": "A calculated cycle of thermal atomic layer deposition (ALD), in growth on one face of the film itself, so it says nothing of nucleation on another material. Its values are calculated, and use a measurement only where they say so. The precursor and the process may never have been tried, and volatility wasn't calculated. * marks an adsorbed species, (g) a gas and (s) a solid. Formulas show which atoms are joined, and no multiple bonds.", "caveat": "In rev-vdW-DF2's tests of this slab with Cl, CO and an adatom, a finer k-mesh than the energies' moved an energy of adsorption by up to 0.01 eV (0.6%), a wider cell (where the site was the same) by 0.04 eV (2.1%), and more held layers by 0.06 eV (3.0%), where the percentages are of those energies' mean size. The clean slab has no moment in rev-vdW-DF2, but r²SCAN+rVV10 has a magnetic state that is 3 meV an atom lower, which isn't used.", "series": ["Thermal ALD on Rh(111) with Si2H6, in which the metal's precursor changes", "Thermal ALD on Rh(111) from Rh(acac)(cod), in which the co-reactant changes", "Thermal ALD from Rh(acac)(cod) and Si2H6, in which the film or its face changes"], "conditions": "Rh(acac)(cod) at 10 Pa for 2 s, then Si2H6 at 100 Pa for 10 s, each followed by 5 s in vacuum.", "method": {"slab": "The slab was cut from the crystal at rev-vdW-DF2's lattice (a = 3.811 Å), and is 6.6 Å thick, with its lowest 50% of atoms held.", "dft": "Plane-wave PAW DFT in our DFT code. Each adsorbed fragment and each step was calculated alone on a slab about 11 to 14 Å wide. Learned potentials proposed poses and paths, and rev-vdW-DF2 gave the structures and the adsorbates' harmonic vibrations. r²SCAN+rVV10, optB88-vdW and RPBE are single points on those. optB88-vdW is close kin to rev-vdW-DF2, so their agreement shows little. RPBE has no dispersion, and can leave a molecule unbound on those structures, which acts as a false barrier to its landing, so its kinetics means little for bulky precursors.", "network": "The steps were listed by rule: the loss of each ligand, the scissions of small fragments, chosen transfers of H and of ligands, and the ways to volatile products. A step outside that list may be faster. A metal complex or silane that any of our cycles doses is taken only in the pose in which it lands, even where a step makes it on the face. Some have a form that is lower by 0.2 to about 2 eV, so such a step can be far too slow. A larger ligand breaks down only by the one or two routes that a rough search with the learned potential PET-MAD found easiest, and takes H in one order. That choice matters: for one Ru precursor, adding other cycles' carbon fragments cut the growth 7 to 600 times, and the precursor's own deposition thousands of times.", "rates": "Harmonic transition-state theory, on the adsorbates' own modes less a saddle's lowest, with those under 50 cm⁻¹ raised to that, and ideal gases with their full entropy. There's no tunnelling, and equivalent paths count once. Diffusion and a molecule's landing in its adsorbed state are assumed to have no barrier. An atom joins or leaves a solid, with no barrier, as a bare adatom. On a flat face a lone one usually lies well above the solid, so the last ligand may leave more easily at a real step or island. A metal atom can also do so with one of the face's O, as at a kink, and in a further run with one halogen. Either can give etching, which may or may not be real. Where DFT's layers of a compound film's own elements, or of Al or Zn, gather into islands, atoms also pass straight between those and the solids, which can speed etching as well as growth, though a step's values are a lone adatom's. Other atoms first have to leave theirs.", "simulation": "Our own mean-field rate equations, with 15 sites a nm² and nothing fitted to measurements, ran from the clean face for up to 100 cycles. Residues can go on building up for thousands, so even a growth that isn't marked as still changing may later fall, or stop. By-products never return, one with a metal, Si or B but no C or H leaves no faster than its vapour pressure in that functional allows (where it isn't also a reactant, and the calculated solids and 100 Pa of O2 can make it up; RPBE's is often many powers of ten above the others', and can give false etching), and the face keeps its structure. In a cycle, residues stay on top and block the face, and a solid that their chemical potentials favour is only noted. The precursor was also run by itself, on the steps that all its cycles on this face share, and once more with its metal's carbides, nitrides, oxides and phosphides free to grow and one atomic layer of the film within reach. Any carbon of its own can also become graphite, with no barrier, in a third such run, and in no other. In those three its own O, and its N except on a nitride, are crowded as its other fragments are. No other solid has a surface of its own, so the model can miss the growth of an oxide that ends a real window. The cycles ended sooner only where they repeated exactly, or were very slow to integrate. Any others are marked as still changing if their deposit varied by over 5% plus 0.005 atoms a nm² in the last 30, unless they swing. A swing's mean can depend on the time steps. Si or B that nothing takes up stays adsorbed, so its dose limits itself by assumption. Bare foreign adatoms that are under 1e-20 a site name no solid, unless the face also holds islands of them, or bare carbon chains.", "crowding": "A fragment's binding weakens as in DFT's layers of it, or of one with the same two or more atoms other than H, and steeply beyond the densest, which a small cell can make too sharp for a large ligand. Any other, and NH3, is raised by the layer's spreading pressure times its van der Waals footprint, and if it's volatile by at most its binding. Any attraction in DFT's layers is left out, unless single atoms gather into islands. A gas with a calculated vapour pressure counts as volatile above 1e-4 Pa, a sharp switch that can itself start or stop the growth. Only this cycle's own layers lend their curves, so another cycle on this face may crowd the same fragment differently. A molecule that may lie on top of the layer takes almost no room, so one that evaporates slowly can pile up past a layer. A metal complex's saddle is raised as its reactants are, and any other by the mean of its two sides. There are no hydrogen bonds between unlike species, so NH3 and H2O are hindered too much. In 5678 of our rev-vdW-DF2 calculations of a fragment or a saddle in a layer of another, made after this rule was chosen, the mean rise was 0.52 eV, and 0.80 eV by this rule, whose mean error was 0.50 eV (77% of the rises' mean size). 40% of those layers were of O, CO, Cl or F, and 75% on pure metals. A full layer can jam, since a step's products need their whole size in it, which can give a false lack of growth. Growth can be very sensitive to those sizes: making one residue 7% smaller cut one cycle's a hundredfold, and giving fragments that differ only in H their own sizes, in place of one, moved some onsets by over 200 K, in several functionals alike. The model also assumes that H crowds only H, that bare metal atoms crowd only each other, that a co-reactant's own O, N, halogen, Si, B, Al or Zn species crowd only each other (but for O beside a halide or oxide precursor), and that all the rest crowd each other. In DFT's layers those groups do crowd each other. The assumption stands in for a real layer's defects and for reactions on top of it, so the groups' amounts can add up to more than a real face holds. One further run has a single group. Where a layer was calculated in two cells, and its lone fragment binds more strongly in the wider one than in the narrower, that gain counts as part of the crowding here, also for the fragments that take its curve, and so isn't in the printed steps."}, "checks_against_measurements": ["This model missed our pass mark against published processes (70% of each outcome right, and temperatures within 50 K, better than guessing their median and 75% in order). So did an earlier version, whose cases guided its changes. It ran at its own doses, on flat faces, and is fitted to no case, but wasn't built blind to any. Growth counted, self-limited or not, at any temperature that the paper tried, unless one foreign solid stayed favoured. The figures are rev-vdW-DF2's. Its new cases are too few for a pass. Of 6 processes that grew the metal, it grew it in 3, but all of those are just old cases with one more dose. In 6 that grew an oxide or a nitride, it grew no metal, but nothing else either. For 7 precursors, its temperatures of decomposition were a mean 219 K from the published ones (42% of the absolute temperature; +162 K with its sign), or 120 K (23%; +40 K) if their carbon can become graphite, against 85 K for guessing their median. Many of the published ones are only upper bounds, and one is disputed. On the old cases, which are no test of the changes, it grew the metal in 19 of the 24 that did (RPBE in 4, and rev-vdW-DF2 in 2 if every adsorbate crowds every other), and wrongly in 3 of the 11 that didn't. It was off by 78 K (16%; +58 K) in 18 lowest reported temperatures of growth, against 47 K for guessing, and by 267 K (50%; +255 K) in 8 of decomposition, or 126 K (24%; +37 K) with graphite, against 86 K. Temperatures outside 50 to 650 °C count as those ends, and without graphite 9 of the 15 precursors didn't decompose below 650 °C. Most of the processes that grew the metal burn the ligands of Ru, Rh or Ir, and none confirms the model's growth from a chloride, or of a silicide or an aluminide.", "Against the tabulated enthalpies of 26 whole reactions of 12 precursors (halides, carbonyls and RuO₄), for each molecule of precursor, the mean absolute error was 1.57 eV (47% of the mean size) in rev-vdW-DF2, 1.59 (47%) in r²SCAN+rVV10, 1.94 (57%) in optB88-vdW and 1.76 (52%) in RPBE. Every one was too far uphill in every method, so the methods' spread doesn't show this error. VASP repeated three of them in all but RPBE, and was a further 0.05 to 0.36 eV uphill (2% to 13% of the error). In rev-vdW-DF2, 93 differences between them of over 0.3 eV (5.1 on average) were 15% off, and 95% had the right sign. So rev-vdW-DF2 missed our pass mark (0.5 eV and 15%). For 3 that burn two precursors' ligands, the mean absolute error was 5.53 eV (8.9% of the mean size) in rev-vdW-DF2, 4.46 (7.1%) in r²SCAN+rVV10, 5.67 (9.1%) in optB88-vdW and 4.88 (7.8%) in RPBE. So rev-vdW-DF2 missed our pass mark (the same).", "Against 15 barriers of small molecules on Ru, Rh, Ir and NiAl, derived from measurements (three are those of functionals that match molecular beams, one of them RPBE), the mean absolute error was 0.41 eV (46% of the mean size) in rev-vdW-DF2, 0.50 (55%) in r²SCAN+rVV10, 0.35 (39%) in optB88-vdW and 0.16 (18%) in RPBE. On average rev-vdW-DF2 put the 7 from the gas 0.56 eV (77%) too low, the 5 splittings on the surface 0.29 eV (31%) too low and the 3 recombinations 0.28 eV (22%) too high. In rev-vdW-DF2, 29 differences between them of over 0.2 eV (0.87 on average) were 58% off, and 86% had the right sign. So rev-vdW-DF2 missed our pass mark (0.2 eV and 25%, with differences under 50% off and 85% right in sign). RPBE met it. Trends between faces are barely tested. No measured case had a halogen, a precursor or a large ligand, or was on Mo or a silicide.", "Against 9 binding energies of H, O and small molecules on Ru, Rh and Ir, derived from measurements, the mean absolute error was 0.33 eV (29% of the mean size) in rev-vdW-DF2, 0.49 (43%) in r²SCAN+rVV10, 0.33 (29%) in optB88-vdW and 0.29 (25%) in RPBE. In rev-vdW-DF2, all of them were too strong. RPBE's error is mostly that of NH₃ and two alkanes, which it binds too weakly or not at all. In rev-vdW-DF2, 7 differences between them of over 0.2 eV (0.61 on average) were 25% off, and 100% had the right sign. So rev-vdW-DF2 missed our pass mark (0.2 eV and 25%, with differences under 50% off and 85% right in sign). Trends between faces are barely tested. No measured case had a halogen, a precursor or a large ligand, or was on Mo or a compound."], "this_network": {"fragments": 96, "steps": {"with a saddle": 116, "with no saddle on their lowest proposed path": 3, "with an estimated top": 5, "dropped, since a fragment of theirs falls apart by itself": 4}, "layers": 14}, "how_steps_are_given": "Each functional's list is the reaction energy and the barrier (electronic, in eV), and log10 of the rate constant per second at 200, 300 and 400 °C. All are for the bare face, and count from reactants that lie apart, so crowding changes them. A rate is the constant times each reactant's coverage, and a landing's is for one site at its dose's pressure. The bonds and the prefactor are rev-vdW-DF2's, and the prefactor goes with the electronic barrier at 300 °C. The lists of fastest steps rank only scissions, chosen transfers and desorption, and not additions or most other reverse steps, which may be faster.", "cycle": {"simulation": "rev-vdW-DF2's at 400 °C", "outcome": "no growth of Rh, with solid Si favoured", "route": "A closed route for one unit of film, which doesn't run at any useful rate. It's pieced together from the commonest steps in any of that simulation's cycles, with a preference for taking up a co-reactant and for ordinary by-products. On balance this route takes up no Si2H6.", "net": {"reaction": "Rh(acac)(cod)(g) → Rh(s) + CH2CO(g) + 5 C2H2(g) + CO(g) + 7/2 H2(g)", "electronic energy, and free energy at 200, 300 and 400 °C with each gas at 1 bar, in eV": {"rev-vdW-DF2": [15.59, 7.02, 5.53, 4.02], "r²SCAN+rVV10": [16.75, 8.18, 6.69, 5.18], "optB88-vdW": [15.23, 6.66, 5.16, 3.66], "RPBE": [13.68, 5.12, 3.62, 2.12]}, "agreement": "The functionals agree on the sign at 300 °C, where they differ by up to 3.07 eV, or 58% of its mean size.", "by_other_methods": {"about": "Enthalpy at 298 K, partly from measurement. The gases and the solid's free atoms are in each method, in Gaussians, with rev-vdW-DF2's vibrations. The atoms condense by their elements' measured enthalpies of sublimation (CRC Handbook, 2000), and a compound forms from its elements in rev-vdW-DF2. It has no spin–orbit coupling, whose lowering of a heavy atom would put deposition further downhill. No rate or simulation uses it. Against the tabulated enthalpies of 12 reductions of gaseous halides and oxides by H₂, the mean absolute error was 0.46 eV (20% of the mean size) in ωB97M-V, 0.55 (23%) in ωB97M(2) and 0.35 (15%) in CCSD(T). So ωB97M-V missed our pass mark (0.5 eV and 15%). On the 26 reactions by which the slabs' methods were checked, the mean absolute error was 0.72 eV (21% of the mean size) in ωB97M-V, 0.85 (25%) in ωB97M(2) and 0.32 (9.4%) in CCSD(T). On the 3 that burn ligands, the mean absolute error was 1.68 eV (2.7% of the mean size) in ωB97M-V, 1.68 (2.7%) in ωB97M(2) and 0.32 (2.1%) in CCSD(T) (on the 1 that gave a value). No scored case had Rh or Ir.", "enthalpy_at_25_°C_eV": {"CCSD(T)": 13.13, "ωB97M-V": 13.2, "ωB97M(2)": 13.61}}}, "doses": [{"dose": "Rh(acac)(cod)", "sum": "Rh(acac)(cod)(g) → Rh(s) + CH2CO(g) + 5 C2H2(g) + CO(g) + 7/2 H2(g)", "steps": [{"step": "Rh(acac)(cod)(g) → Rh(acac)(cod)*", "rev-vdW-DF2": [-2.69, 0.0, 3.7, 3.6, 3.6], "r²SCAN+rVV10": [-3.38, 0.0, 3.7, 3.6, 3.6], "optB88-vdW": [-2.74, 0.0, 3.7, 3.6, 3.6], "RPBE": [0.5, 0.5, -8.7, -7.8, -7.1]}, {"step": "Rh(acac)(cod)* → Rh(cod)* + acac*", "rev-vdW-DF2": [0.01, 0.35, 10.0, 10.7, 11.2], "r²SCAN+rVV10": [0.12, 0.48, 8.7, 9.6, 10.3], "optB88-vdW": [0.04, 0.36, 9.9, 10.6, 11.1], "RPBE": [-0.37, 0.08, 12.9, 13.1, 13.1], "bonds_at_the_saddle": "Rh–O 3.06 Å", "log10_prefactor": 13.8}, {"step": "Rh(cod)* → Rh(cyclo[CH2CH2CHCHCH2CHCHCH])* + H*", "rev-vdW-DF2": [0.12, 0.98, 3.3, 4.9, 6.0], "r²SCAN+rVV10": [0.09, 0.9, 4.1, 5.5, 6.6], "optB88-vdW": [0.18, 1.06, 2.4, 4.2, 5.4], "RPBE": [0.2, 1.36, -0.8, 1.5, 3.2], "bonds_at_the_saddle": "C–H 1.18 Å", "log10_prefactor": 13.5}, {"step": "Rh(cyclo[CH2CH2CHCHCH2CHCHCH])* → Rh* + cyclo[CH2CH2CHCHCH2CHCHCH]*", "note": "Its top is the highest of several saddles.", "rev-vdW-DF2": [0.19, 1.14, 1.4, 3.3, 4.5], "r²SCAN+rVV10": [-0.02, 1.01, 2.8, 4.4, 5.5], "optB88-vdW": [0.3, 1.21, 0.6, 2.6, 4.0], "RPBE": [1.02, 1.96, -7.3, -4.0, -1.6], "bonds_at_the_saddle": "Rh–C 2.02 Å", "log10_prefactor": 13.3}, {"step": "cyclo[CH2CH2CHCHCH2CHCHCH]* → cyclo[CH2CHCHCHCH2CHCHCH]* + H*", "rev-vdW-DF2": [-0.43, 0.4, 9.9, 10.5, 10.9], "r²SCAN+rVV10": [-0.5, 0.38, 10.1, 10.6, 11.0], "optB88-vdW": [-0.34, 0.5, 8.9, 9.6, 10.2], "RPBE": [-0.25, 0.55, 8.4, 9.2, 9.8], "bonds_at_the_saddle": "C–H 1.48 Å", "log10_prefactor": 14.0}, {"step": "cyclo[CH2CHCHCHCH2CHCHCH]* → cyclo[CCHCH2CHCHCHCH2CH]* + H*", "rev-vdW-DF2": [0.06, 0.55, 8.6, 9.4, 10.0], "r²SCAN+rVV10": [0.03, 0.55, 8.5, 9.3, 9.9], "optB88-vdW": [0.13, 0.62, 7.8, 8.7, 9.4], "RPBE": [0.11, 0.61, 7.9, 8.8, 9.5], "bonds_at_the_saddle": "C–H 1.62 Å", "log10_prefactor": 14.2}, {"step": "cyclo[CCHCH2CHCHCHCH2CH]* → cyclo[CCCH2CHCHCHCH2CH]* + H*", "rev-vdW-DF2": [-0.12, 0.45, 9.4, 10.1, 10.5], "r²SCAN+rVV10": [-0.14, 0.46, 9.3, 10.0, 10.4], "optB88-vdW": [-0.06, 0.51, 8.8, 9.5, 10.1], "RPBE": [-0.08, 0.5, 8.9, 9.6, 10.1], "bonds_at_the_saddle": "C–H 1.57 Å", "log10_prefactor": 14.0}, {"step": "cyclo[CCCH2CHCHCHCH2CH]* → cyclo[CCCH2CHCHCCH2CH]* + H*", "rev-vdW-DF2": [-0.08, 0.58, 8.2, 9.0, 9.6], "r²SCAN+rVV10": [-0.11, 0.59, 8.0, 8.9, 9.5], "optB88-vdW": [0.08, 0.73, 6.6, 7.7, 8.5], "RPBE": [0.13, 0.79, 6.0, 7.2, 8.1], "bonds_at_the_saddle": "C–H 1.52 Å", "log10_prefactor": 14.1}, {"step": "cyclo[CCCH2CHCHCCH2CH]* → cyclo[CCCH2CHCHCCHCH]* + H*", "rev-vdW-DF2": [-0.29, 0.53, 9.0, 9.7, 10.3], "r²SCAN+rVV10": [-0.36, 0.49, 9.4, 10.1, 10.6], "optB88-vdW": [-0.18, 0.66, 7.6, 8.6, 9.3], "RPBE": [-0.19, 0.64, 7.9, 8.8, 9.5], "bonds_at_the_saddle": "C–H 1.49 Å", "log10_prefactor": 14.4}, {"step": "cyclo[CCCH2CHCHCCHCH]* → cyclo[CCCHCHCCHCHCH]* + H*", "rev-vdW-DF2": [-0.32, 0.69, 7.0, 8.1, 8.8], "r²SCAN+rVV10": [-0.42, 0.64, 7.4, 8.4, 9.2], "optB88-vdW": [-0.28, 0.76, 6.1, 7.4, 8.3], "RPBE": [-0.28, 0.75, 6.2, 7.5, 8.3], "bonds_at_the_saddle": "C–H 1.48 Å", "log10_prefactor": 14.1}, {"step": "cyclo[CCCHCHCCHCHCH]* → CCHCHCHCCHCHC*", "rev-vdW-DF2": [-0.56, 0.98, 3.1, 4.8, 6.1], "r²SCAN+rVV10": [-0.74, 0.96, 3.2, 4.9, 6.2], "optB88-vdW": [-0.52, 1.02, 2.5, 4.4, 5.7], "RPBE": [-0.53, 1.0, 2.8, 4.6, 5.9], "bonds_at_the_saddle": "C–C 1.95 Å", "log10_prefactor": 13.4}, {"step": "acac* → CH3C(O)CHC(CH2)O* + H*", "rev-vdW-DF2": [-0.29, 0.39, 10.5, 11.1, 11.4], "r²SCAN+rVV10": [-0.41, 0.32, 11.2, 11.6, 11.9], "optB88-vdW": [-0.25, 0.46, 9.8, 10.4, 10.9], "RPBE": [-0.26, 0.43, 10.1, 10.7, 11.2], "bonds_at_the_saddle": "C–H 1.42 Å", "log10_prefactor": 14.5}, {"step": "CH3C(O)CHC(CH2)O* → CH2C(O)CHC(CH2)O* + H*", "rev-vdW-DF2": [-0.4, 0.26, 10.7, 10.9, 11.1], "r²SCAN+rVV10": [-0.52, 0.2, 11.3, 11.4, 11.6], "optB88-vdW": [-0.29, 0.39, 9.3, 9.8, 10.2], "RPBE": [-0.12, 0.52, 7.9, 8.7, 9.2], "bonds_at_the_saddle": "C–H 1.44 Å", "log10_prefactor": 13.2}, {"step": "CH2C(O)CHC(CH2)O* → CH2C(O)CHC(CH)O* + H*", "rev-vdW-DF2": [0.54, 1.13, 3.2, 5.1, 6.4], "r²SCAN+rVV10": [0.63, 1.24, 2.0, 4.1, 5.5], "optB88-vdW": [0.62, 1.2, 2.4, 4.4, 5.8], "RPBE": [0.38, 0.99, 4.7, 6.3, 7.4], "bonds_at_the_saddle": "C–H 1.58 Å", "log10_prefactor": 15.0}, {"step": "CH2C(O)CHC(CH)O* → CH2C(O)CHCO* + CH*", "rev-vdW-DF2": [-0.68, 0.52, 7.8, 8.7, 9.4], "r²SCAN+rVV10": [-0.86, 0.52, 7.8, 8.7, 9.4], "optB88-vdW": [-0.59, 0.6, 7.0, 8.1, 8.8], "RPBE": [-0.45, 0.65, 6.4, 7.6, 8.4], "bonds_at_the_saddle": "C–C 1.82 Å", "log10_prefactor": 13.3}, {"step": "CCHCHCHCCHCHC* → CHCHCHC* + CCHCHC*", "rev-vdW-DF2": [0.26, 1.37, -0.4, 2.1, 3.9], "r²SCAN+rVV10": [0.2, 1.45, -1.3, 1.3, 3.2], "optB88-vdW": [0.35, 1.34, -0.1, 2.3, 4.1], "RPBE": [0.24, 1.23, 1.1, 3.3, 4.9], "bonds_at_the_saddle": "C–C 1.98 Å", "log10_prefactor": 14.1}, {"step": "CH2C(O)CHCO* → CH2C(CH)O* + CO*", "rev-vdW-DF2": [-0.26, 0.82, 5.4, 6.9, 7.9], "r²SCAN+rVV10": [-0.28, 0.91, 4.4, 6.1, 7.3], "optB88-vdW": [-0.23, 0.81, 5.5, 7.0, 8.0], "RPBE": [-0.44, 0.6, 7.7, 8.8, 9.6], "bonds_at_the_saddle": "C–C 1.83 Å", "log10_prefactor": 14.1}, {"step": "CH2C(CH)O* → CH2C(C)O* + H*", "rev-vdW-DF2": [-0.1, 0.45, 10.3, 10.9, 11.4], "r²SCAN+rVV10": [-0.17, 0.56, 9.1, 10.0, 10.6], "optB88-vdW": [-0.02, 0.47, 10.1, 10.8, 11.3], "RPBE": [-0.04, 0.23, 12.6, 12.9, 13.1], "bonds_at_the_saddle": "C–H 1.55 Å", "log10_prefactor": 14.9}, {"step": "CH2C(C)O* → CH2CO* + C*", "rev-vdW-DF2": [-0.29, 0.55, 8.4, 9.3, 10.0], "r²SCAN+rVV10": [-0.39, 0.65, 7.3, 8.5, 9.3], "optB88-vdW": [-0.27, 0.54, 8.5, 9.4, 10.1], "RPBE": [-0.27, 0.39, 10.1, 10.8, 11.2], "bonds_at_the_saddle": "C–C 1.99 Å", "log10_prefactor": 14.2}, {"step": "CHCHCHC* → CCHCHC* + H*", "rev-vdW-DF2": [-0.25, 0.33, 10.8, 11.2, 11.5], "r²SCAN+rVV10": [-0.31, 0.3, 11.0, 11.4, 11.7], "optB88-vdW": [-0.21, 0.38, 10.2, 10.7, 11.1], "RPBE": [-0.23, 0.36, 10.4, 10.9, 11.3], "bonds_at_the_saddle": "C–H 1.57 Å", "log10_prefactor": 14.1}, {"step": "CCHCHC* → CHCHC* + C*", "times": "2", "rev-vdW-DF2": [0.54, 1.53, -2.7, 0.0, 2.0], "r²SCAN+rVV10": [0.39, 1.54, -2.8, 0.0, 1.9], "optB88-vdW": [0.56, 1.56, -3.1, -0.3, 1.7], "RPBE": [0.59, 1.58, -3.3, -0.4, 1.6], "bonds_at_the_saddle": "C–C 2.08 Å", "log10_prefactor": 13.5}, {"step": "CHCHC* → CHC* + CH*", "times": "2", "rev-vdW-DF2": [-0.07, 1.14, 2.0, 4.1, 5.5], "r²SCAN+rVV10": [-0.16, 1.19, 1.5, 3.6, 5.1], "optB88-vdW": [0.0, 1.17, 1.7, 3.8, 5.2], "RPBE": [-0.01, 1.18, 1.6, 3.7, 5.2], "bonds_at_the_saddle": "C–C 2.00 Å", "log10_prefactor": 14.1}, {"step": "CH2CO* → CH2CO(g)", "rev-vdW-DF2": [1.78, 1.78, -0.5, 2.7, 4.9], "r²SCAN+rVV10": [2.08, 2.08, -3.7, 0.0, 2.6], "optB88-vdW": [1.71, 1.71, 0.2, 3.3, 5.4], "RPBE": [0.81, 0.81, 9.8, 11.2, 12.1], "log10_prefactor": 18.3}, {"step": "CHC* + H* → C2H2*", "times": "2", "rev-vdW-DF2": [-0.27, 0.7, 6.0, 7.3, 8.3], "r²SCAN+rVV10": [-0.17, 0.75, 5.4, 6.8, 7.8], "optB88-vdW": [-0.4, 0.7, 6.0, 7.3, 8.3], "RPBE": [-0.39, 0.7, 6.0, 7.3, 8.2], "bonds_at_the_saddle": "C–H 1.61 Å", "log10_prefactor": 13.5}, {"step": "CO* → CO(g)", "rev-vdW-DF2": [2.1, 2.1, -5.7, -1.9, 0.7], "r²SCAN+rVV10": [2.3, 2.3, -7.8, -3.7, -0.8], "optB88-vdW": [2.0, 2.0, -4.6, -1.0, 1.5], "RPBE": [1.58, 1.58, -0.2, 2.7, 4.6], "log10_prefactor": 16.6}, {"step": "C* + H* → CH*", "times": "3", "rev-vdW-DF2": [-0.28, 0.74, 5.5, 6.9, 7.8], "r²SCAN+rVV10": [-0.17, 0.82, 4.7, 6.2, 7.3], "optB88-vdW": [-0.35, 0.74, 5.5, 6.9, 7.9], "RPBE": [-0.37, 0.73, 5.6, 7.0, 8.0], "bonds_at_the_saddle": "C–H 1.61 Å", "log10_prefactor": 13.4}, {"step": "2 CH* → C2H2*", "times": "3", "rev-vdW-DF2": [0.46, 1.14, 0.6, 2.8, 4.3], "r²SCAN+rVV10": [0.57, 1.21, -0.1, 2.1, 3.7], "optB88-vdW": [0.4, 1.13, 0.7, 2.9, 4.4], "RPBE": [0.4, 1.13, 0.8, 2.9, 4.4], "bonds_at_the_saddle": "C–C 2.31 Å", "log10_prefactor": 12.8}, {"step": "C2H2* → C2H2(g)", "times": "5", "rev-vdW-DF2": [2.86, 2.86, -13.0, -7.8, -4.2], "r²SCAN+rVV10": [3.15, 3.15, -16.1, -10.4, -6.4], "optB88-vdW": [2.71, 2.71, -11.5, -6.6, -3.1], "RPBE": [2.1, 2.1, -5.0, -1.2, 1.5], "log10_prefactor": 17.3}, {"step": "2 H* → H2*, with no saddle by assumption", "times": "7/2", "note": "Many starts of H2* fell apart as they relaxed on the learned potential PET-MAD, so the simulation lets it split and rejoin with no saddle, beside any path that has one. DFT didn't test that.", "reaction_energy_eV": {"rev-vdW-DF2": 0.57, "r²SCAN+rVV10": 0.62, "optB88-vdW": 0.53, "RPBE": 0.53}}, {"step": "H2* → H2(g)", "times": "7/2", "rev-vdW-DF2": [0.47, 0.47, 9.4, 10.2, 10.7], "r²SCAN+rVV10": [0.65, 0.65, 7.4, 8.6, 9.3], "optB88-vdW": [0.39, 0.39, 10.3, 10.9, 11.3], "RPBE": [0.22, 0.22, 12.0, 12.3, 12.6], "log10_prefactor": 14.3}, {"step": "Rh* → Rh(s)", "reaction_energy_eV": {"rev-vdW-DF2": -1.55, "r²SCAN+rVV10": -1.62, "optB88-vdW": -1.47, "RPBE": -1.36}}]}]}, "competing_reactions": {"fastest_steps_of_each_reactant_and_ligand": {"Rh(acac)(cod)*": [{"step": "Rh(acac)(cod)* → Rh(cod)* + acac*", "values": "as above"}, {"step": "Rh(acac)(cod)* → Rh(CH3C(O)CHC(CH2)O)(cod)* + H*", "rev-vdW-DF2": [-0.3, 0.44, 9.5, 10.1, 10.5], "r²SCAN+rVV10": [-0.43, 0.38, 10.1, 10.6, 11.0], "optB88-vdW": [-0.22, 0.55, 8.4, 9.2, 9.8], "RPBE": [-0.17, 0.55, 8.3, 9.1, 9.7], "bonds_at_the_saddle": "C–H 1.40 Å", "log10_prefactor": 14.0}, {"step": "Rh(acac)(cod)* → Rh(cyclo[CH2CH2CHCHCH2CHCHCH])(acac)* + H*", "rev-vdW-DF2": [-0.28, 0.74, 6.5, 7.6, 8.4], "r²SCAN+rVV10": [-0.43, 0.71, 6.8, 7.8, 8.6], "optB88-vdW": [-0.13, 0.89, 4.9, 6.2, 7.2], "RPBE": [0.23, 1.06, 3.1, 4.8, 6.0], "bonds_at_the_saddle": "C–H 1.54 Å", "log10_prefactor": 14.1}, {"step": "Rh(acac)(cod)* → Rh(acac)(cod)(g)", "rev-vdW-DF2": [2.69, 2.69, -8.6, -3.6, -0.1], "r²SCAN+rVV10": [3.38, 3.38, -16.0, -9.6, -5.2], "optB88-vdW": [2.74, 2.74, -9.2, -4.1, -0.5], "RPBE": [-0.5, 0.0, 13.0, 13.1, 13.1], "log10_prefactor": 20.0}], "acac*": [{"step": "acac* → CH3C(O)CHC(CH2)O* + H*", "values": "as above"}], "cod*": [{"step": "cod* → cyclo[CH2CH2CHCHCH2CHCHCH]* + H*", "rev-vdW-DF2": [-0.63, 0.23, 11.5, 11.7, 11.9], "r²SCAN+rVV10": [-0.7, 0.22, 11.5, 11.7, 11.9], "optB88-vdW": [-0.54, 0.31, 10.6, 11.0, 11.3], "RPBE": [-0.46, 0.35, 10.1, 10.6, 11.0], "bonds_at_the_saddle": "C–H 1.33 Å", "log10_prefactor": 13.7}, {"step": "cod* → cod(g)", "rev-vdW-DF2": [2.06, 2.06, -3.5, 0.4, 3.1], "r²SCAN+rVV10": [2.57, 2.57, -9.0, -4.1, -0.8], "optB88-vdW": [1.95, 1.95, -2.3, 1.3, 3.9], "RPBE": [-0.06, 0.0, 13.0, 13.1, 13.1], "log10_prefactor": 18.5}]}, "the_precursor_alone": {"about": "One dose and purge of the precursor on the clean face at 400 °C, in rev-vdW-DF2's simulation.", "gases_given_off_less_taken_up_per_nm2": {"H2(g)": 11, "CO(g)": 3.3, "Rh(acac)(cod)(g)": -1.7}, "left_on_each_nm2": {"CCHCHC*": 2.9, "CCHCHCHC*": 1.4}, "one_of_its_routes": "Rh(acac)(cod)(g) → Rh(s) + CCHCHCHC* + 3/2 CCHCHC* + 2 CO(g) + 13/2 H2(g)", "steps": [{"step": "Rh(acac)(cod)(g) → Rh(acac)(cod)*", "values": "as above"}, {"step": "Rh(acac)(cod)* → Rh(cod)* + acac*", "values": "as above"}, {"step": "Rh(cod)* → Rh(cyclo[CH2CH2CHCHCH2CHCHCH])* + H*", "values": "as above"}, {"step": "Rh(cyclo[CH2CH2CHCHCH2CHCHCH])* → Rh* + cyclo[CH2CH2CHCHCH2CHCHCH]*", "values": "as above"}, {"step": "cyclo[CH2CH2CHCHCH2CHCHCH]* → cyclo[CH2CHCHCHCH2CHCHCH]* + H*", "values": "as above"}, {"step": "cyclo[CH2CHCHCHCH2CHCHCH]* → cyclo[CCHCH2CHCHCHCH2CH]* + H*", "values": "as above"}, {"step": "cyclo[CCHCH2CHCHCHCH2CH]* → cyclo[CCCH2CHCHCHCH2CH]* + H*", "values": "as above"}, {"step": "cyclo[CCCH2CHCHCHCH2CH]* → cyclo[CCCH2CHCHCCH2CH]* + H*", "values": "as above"}, {"step": "cyclo[CCCH2CHCHCCH2CH]* → cyclo[CCCH2CHCHCCHCH]* + H*", "values": "as above"}, {"step": "cyclo[CCCH2CHCHCCHCH]* → cyclo[CCCHCHCCHCHCH]* + H*", "values": "as above"}, {"step": "cyclo[CCCHCHCCHCHCH]* → CCHCHCHCCHCHC*", "values": "as above"}, {"step": "acac* → CH3C(O)CHC(CH2)O* + H*", "values": "as above"}, {"step": "CH3C(O)CHC(CH2)O* → CH2C(O)CHC(CH2)O* + H*", "values": "as above"}, {"step": "CH2C(O)CHC(CH2)O* → CH2C(O)CHC(CH)O* + H*", "values": "as above"}, {"step": "CH2C(O)CHC(CH)O* → CH2C(O)CHCO* + CH*", "values": "as above"}, {"step": "CCHCHCHCCHCHC* → CCHCHCHC* + CHCHC*", "rev-vdW-DF2": [0.22, 1.32, 0.3, 2.7, 4.4], "r²SCAN+rVV10": [0.16, 1.37, -0.3, 2.2, 4.0], "optB88-vdW": [0.2, 1.28, 0.7, 3.0, 4.7], "RPBE": [0.06, 1.23, 1.3, 3.5, 5.1], "bonds_at_the_saddle": "C–C 2.01 Å", "log10_prefactor": 14.3}, {"step": "CH2C(O)CHCO* → CH2C(CH)O* + CO*", "values": "as above"}, {"step": "CH2C(CH)O* → CH2C(C)O* + H*", "values": "as above"}, {"step": "CH2C(C)O* → CH2CO* + C*", "values": "as above"}, {"step": "CH2CO* → CHCO* + H*", "rev-vdW-DF2": [-0.17, 0.5, 9.6, 10.3, 10.8], "r²SCAN+rVV10": [-0.14, 0.56, 8.9, 9.7, 10.3], "optB88-vdW": [-0.12, 0.55, 9.0, 9.8, 10.4], "RPBE": [-0.26, 0.4, 10.6, 11.2, 11.6], "bonds_at_the_saddle": "C–H 1.54 Å", "log10_prefactor": 14.7}, {"step": "CHCO* → CO* + CH*", "rev-vdW-DF2": [-1.19, 0.24, 11.0, 11.4, 11.7], "r²SCAN+rVV10": [-1.33, 0.2, 11.4, 11.8, 12.0], "optB88-vdW": [-1.13, 0.32, 10.1, 10.7, 11.0], "RPBE": [-1.11, 0.31, 10.2, 10.8, 11.1], "bonds_at_the_saddle": "C–C 1.59 Å", "log10_prefactor": 13.5}, {"step": "CO* → CO(g)", "times": "2", "values": "as above"}, {"step": "2 CH* → C2H2*", "times": "1/2", "values": "as above"}, {"step": "C2H2* → CHC* + H*", "times": "1/2", "rev-vdW-DF2": [0.27, 0.97, 4.6, 6.2, 7.3], "r²SCAN+rVV10": [0.17, 0.93, 5.1, 6.6, 7.7], "optB88-vdW": [0.4, 1.09, 3.3, 5.1, 6.4], "RPBE": [0.39, 1.09, 3.3, 5.1, 6.4], "bonds_at_the_saddle": "C–H 1.61 Å", "log10_prefactor": 14.7}, {"step": "CHC* + CH* → CHCHC*", "times": "1/2", "rev-vdW-DF2": [0.07, 1.21, 0.1, 2.3, 3.9], "r²SCAN+rVV10": [0.16, 1.35, -1.4, 1.2, 2.9], "optB88-vdW": [0.0, 1.17, 0.5, 2.7, 4.2], "RPBE": [0.01, 1.19, 0.3, 2.5, 4.1], "bonds_at_the_saddle": "C–C 2.00 Å", "log10_prefactor": 13.0}, {"step": "CHCHC* + CH* → CHCHCHC*", "times": "1/2", "rev-vdW-DF2": [0.0, 0.92, 3.0, 4.7, 5.9], "r²SCAN+rVV10": [0.09, 1.05, 1.6, 3.6, 5.0], "optB88-vdW": [0.0, 0.94, 2.7, 4.5, 5.7], "RPBE": [0.01, 0.95, 2.7, 4.5, 5.7], "bonds_at_the_saddle": "C–C 1.94 Å", "log10_prefactor": 12.8}, {"step": "CHCHCHC* → CCHCHC* + H*", "times": "1/2", "values": "as above"}, {"step": "CHCHC* + C* → CCHCHC*", "rev-vdW-DF2": [-0.54, 0.99, 2.3, 4.2, 5.5], "r²SCAN+rVV10": [-0.39, 1.15, 0.7, 2.8, 4.3], "optB88-vdW": [-0.56, 1.0, 2.2, 4.1, 5.4], "RPBE": [-0.59, 0.99, 2.4, 4.2, 5.5], "bonds_at_the_saddle": "C–C 2.08 Å", "log10_prefactor": 12.9}, {"step": "2 H* → H2*, with no saddle by assumption", "times": "13/2", "values": "as above"}, {"step": "H2* → H2(g)", "times": "13/2", "values": "as above"}, {"step": "Rh* → Rh(s)", "values": "as above"}]}, "by_thermodynamics": {"about": "Each reactant's most favourable overall reaction by itself or with the film, whatever its rate, among the calculated solids and this network's gases, by rev-vdW-DF2's free energy at 300 °C.", "Rh(acac)(cod)": {"reaction": "Rh(acac)(cod)(g) → Rh(s) + 29/4 C(s) + CO2(g) + 19/4 CH4(g)", "electronic energy, and free energy at 200, 300 and 400 °C with each gas at 1 bar, in eV": {"rev-vdW-DF2": [-4.42, -7.87, -8.51, -9.13], "r²SCAN+rVV10": [-4.42, -7.87, -8.51, -9.14], "optB88-vdW": [-4.48, -7.93, -8.57, -9.19], "RPBE": [-4.36, -7.81, -8.45, -9.07]}, "agreement": "The functionals agree on the sign at 300 °C, where they differ by up to 0.12 eV, or 1% of its mean size."}, "Si2H6": {"reaction": "4 Rh(s) + Si2H6(g) → 2 Rh2Si(s) + 3 H2(g)", "electronic energy, and free energy at 200, 300 and 400 °C with each gas at 1 bar, in eV": {"rev-vdW-DF2": [-4.72, -5.75, -5.93, -6.13], "r²SCAN+rVV10": [-5.0, -6.02, -6.21, -6.4], "optB88-vdW": [-4.33, -5.35, -5.54, -5.74], "RPBE": [-4.35, -5.38, -5.56, -5.76]}, "agreement": "The functionals agree on the sign at 300 °C, where they differ by up to 0.67 eV, or 12% of its mean size."}}, "decomposition_in_the_gas": {"method": "Single points in Gaussian bases in our DFT code, on PBE0-D3(BJ) structures, for the single steps that a search with the learned potential OrbMol-v2 found likeliest. Saddles have transition-state theory's rates, and bonds that break without one a ceiling, from rejoining at every collision. The rates are for 10 Pa of the vapour in 100 Pa of N2, and are forward ones alone, so less is lost where the products rejoin. Surfaces, chains and routes of several steps aren't counted, and can be far faster. Against 5 measured rates of silanes' and aluminium alkyls' eliminations at high pressure, the rates were off by a mean factor of 18.1 in ωB97M-V, 19.8 in PBE0-D3(BJ) and 86.0 in r²SCAN-D4. As free-energy barriers, in ωB97M-V, 8 differences between them of over 0.2 eV (0.68 on average) were 29% off, and 100% had the right sign. So ωB97M-V missed our pass mark (tenfold, with differences under 50% off and 85% right in sign). No transition metal's rate was checked, nor the slowing at low pressure. These rates aren't in the simulation.", "Rh(acac)(cod)": {"fastest_at_400_°C": "Rh(acac)(cod) → Rh(CH3)(cod) + CH3C(O)CHCO", "doubts": ["A cyclic diene can pass its hydrogens to the metal and on to another ligand, or lose them as H2, in several steps, which the total lacks."], "log10 of a ceiling on the calculated channels' forward rate per second at 200, 300 and 400 °C": {"ωB97M-V": [-12.1, -6.2, -2.0], "PBE0-D3(BJ)": [-12.2, -6.2, -2.1], "r²SCAN-D4": [-12.0, -6.1, -1.9], "ωB97M(2)": [-13.1, -7.0, -2.7], "CCSD(T)": [-12.6, -6.6, -2.4]}}, "Si2H6": {"fastest_at_400_°C": "Si2H6 → SiH4 + SiH2", "doubts": ["Some of these results are doubtful; see the notes after them."], "log10 of the calculated channels' forward rate per second at 200, 300 and 400 °C": {"ωB97M-V": [-7.6, -3.8, -1.2], "PBE0-D3(BJ)": [-9.8, -5.4, -2.5], "r²SCAN-D4": [-9.9, -5.5, -2.6], "ωB97M(2)": [-8.0, -4.1, -1.5], "CCSD(T)": [-8.0, -4.1, -1.5]}, "notes_on_the_results": {"doubts": ["This molecule is one of the check's. At 327 °C and high pressure, ωB97M-V's rate for single molecules is 25 times too fast."]}}}}, "simulated_growth": {"about": "Simulated every 25 °C. Growth is the metal's atoms a nm² in the last cycle, and counts from 0.15. It's unlimited, as in chemical vapour deposition, if it's over 30 or if a dose of the precursor by itself still deposits over a quarter as much after 200 to 1,900 s of it, on the shared steps, which lack any traps or routes that this cycle's add. That deposit may then still be changing, by tenfold or more. What one reactant deposits otherwise is named at about that share, and etching is a net loss of the metal. Such rates assume an endless supply of gas. Self-limited growth needn't be saturated, since the cycle may clear the residues that stop a reactant by itself. A window is where growth is self-limited, the metal's share of the deposit is within 9 at.% of the film's, the precursor doesn't go on depositing with its residues, and no foreign solid is named. One is named only if it's favoured at the end of every dose (in unlimited growth, of the precursor's), among the elements and the incomplete set of compounds, nearly all binary, that were calculated. The face also has to hold over one atom a nm² of each of its foreign elements, even if only in whole ligands, so a solid may be favoured within a window too. Of several, the one that gains most for each of its atoms is named, though another may be more stable. All four functionals put every checked deposition from a halide, a carbonyl or RuO4 too far uphill, by about half of its enthalpy's mean size, so a lack of growth, or etching, may be false even where they agree.", "doubt": "The precursor's carbon has no sink in the model's main runs, so any that stays shuts the face, and limits the growth by assumption. A lack of deposition by the precursor alone, or a window's upper end, is therefore no sign that it's stable. In the other limit, if its carbon can also become graphite with no barrier, which may be too easy, the precursor alone first goes on depositing at 375 °C in rev-vdW-DF2. Only bare C atoms and chains become graphite, so any other fragments can jam the face, and delay that by over 100 K.", "rev-vdW-DF2": {"outcomes": {"50 to 150 °C": "no growth of Rh, with solid Rh3Si4 favoured", "175 to 650 °C": "no growth of Rh, with solid Si favoured"}, "°C": [100, 150, 200, 250, 300, 350, 400], "Rh in a cycle": [0, 0, 0, 0, 0, 0, 0], "Rh from the precursor alone, with no sink for its carbon": [0, 0, 0, 0, 0, 0, 0], "Rh from the precursor alone, if its residues can form solids, and its carbon graphite, with no barrier": [0, 0, 0, 0, 0, 0, 2.6], "C left in broken ligands by its first dose": [12, 18, 19, 18, 18, 18, 18], "at_400_°C_where_the_cycles_give_no_growth": {"left_on_each_nm2": {"Si*": 16, "CCHCHC*": 4.0, "CCHCHCHC*": 0.41}}}, "r²SCAN+rVV10": {"outcomes": {"50 °C": "no growth of Rh, with solid Rh3Si4 favoured", "75 to 650 °C": "no growth of Rh, with solid Si favoured"}, "°C": [100, 150, 200, 250, 300, 350, 400], "Rh in a cycle": [0, 0, 0, 0, 0, 0, 0], "Rh from the precursor alone, with no sink for its carbon": [0, 0, 0, 0, 0, 0, 0], "Rh from the precursor alone, if its residues can form solids, and its carbon graphite, with no barrier": [0.0059, 0, 0, 0, 0, 0, 2.4], "C left in broken ligands by its first dose": [17, 18, 18, 18, 18, 18, 18], "at_400_°C_where_the_cycles_give_no_growth": {"left_on_each_nm2": {"Si*": 16, "CCHCHC*": 3.2, "CCHCHCHC*": 1.1}}}, "optB88-vdW": {"outcomes": {"50 °C": "no growth of Rh, with solid Si favoured", "75 °C": "no growth of Rh, with solid RhSi favoured", "100 to 325 °C": "no growth of Rh, with solid Si favoured", "350 to 400 °C": "no growth of Rh, with solid SiC favoured", "425 to 650 °C": "no growth of Rh, with solid Si favoured"}, "°C": [100, 150, 200, 250, 300, 350, 400], "Rh in a cycle": [0, 0, 0, 0, 0, 0, 0], "Rh from the precursor alone, with no sink for its carbon": [0.018, 0, 0, 0, 0, 0, 0], "Rh from the precursor alone, if its residues can form solids, and its carbon graphite, with no barrier": [0.021, 0, 0, 0, 0, 0, 0], "C left in broken ligands by its first dose": [14, 17, 22, 21, 20, 20, 19], "at_400_°C_where_the_cycles_give_no_growth": {"left_on_each_nm2": {"Si*": 16, "CCHCHC*": 3.0, "CCHCHCHC*": 1.1, "CCHCHCHCCHCHC*": 0.15}}}, "RPBE": {"outcomes": {"50 to 650 °C": "no growth of Rh, with solid RhSi favoured"}, "°C": [100, 150, 200, 250, 300, 350, 400], "Rh in a cycle": [0, 0, 0, 0, 0, 0, 0], "Rh from the precursor alone, with no sink for its carbon": [0, 0, 0, 0, 0, 0, 0], "Rh from the precursor alone, if its residues can form solids, and its carbon graphite, with no barrier": [0, 0, 0, 0, 0, 0, 0], "C left in broken ligands by its first dose": [0, 0, 0, 0, 0, 0, 0], "at_400_°C_where_the_cycles_give_no_growth": {"left_on_each_nm2": {"Si*": 16}, "most_limiting_step": "Rh(acac)(cod)* → Rh(cod)* + acac*, in the dose and purge of Rh(acac)(cod). Its barrier on the bare face is 0.08 eV. Made ten times faster both ways, it raises the growth a few cycles later from 1.2e-06 to 2.1e-06, the most of 33 tried that pile up no residue. Over the last 20 of 200 more cycles the mean growth is 2.3e-06 with that haste, and 1.2e-06 without."}}, "rev-vdW-DF2, if every adsorbate crowds every other": {"50 to 125 °C": "no growth of Rh, with solid RhSi favoured", "150 to 200 °C": "no growth of Rh, with solid C favoured", "225 °C": "no growth of Rh, with solid RhSi favoured", "250 to 650 °C": "no growth of Rh, with solid C favoured"}}, "one_simulated_cycle": {"about": "Cycle 100 of rev-vdW-DF2's simulation at 400 °C, on each nm². Only the largest amounts are given.", "doses": [{"dose": "Rh(acac)(cod)", "gases_given_off_less_taken_up": {}, "left_after_its_purge": {"Si*": 16, "CCHCHC*": 4.0, "CCHCHCHC*": 0.42}}, {"dose": "Si2H6", "gases_given_off_less_taken_up": {}, "left_after_its_purge": {"Si*": 16, "CCHCHC*": 4.0, "CCHCHCHC*": 0.41}}]}, "simulated_window_up_to_400_°C": {"rev-vdW-DF2": "none", "r²SCAN+rVV10": "none", "optB88-vdW": "none", "RPBE": "none", "agreement": "No functional has one.", "rev-vdW-DF2, if every adsorbate crowds every other": "none"}}